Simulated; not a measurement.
{"formula": "Mg2CrRh5B2", "space_group": "P4/mbm", "property": "altermagnetism and spin splitting", "method": {"name": "r²SCAN", "program": "dft", "known_error": "Its classing of a given order agreed with a second analysis for all 137 antiferromagnets in our tests, so it is as sure as the calculated order and structure."}, "notes": ["The remaining notes are on the crystal's structure and ground state.", "r²SCAN can give a metal moments that are too large, or that the real one lacks, and can choose the wrong order."], "values": {"is_altermagnet": false, "largest_spin_moment_within_a_sphere_μB": 2.85, "best_other_order_less_best_altermagnet_meV_per_magnetic_atom": -109}, "structure": {"cell": {"a": 9.399, "c": 2.897}, "sites": [["Mg", "4g", 0.1769, 0.6769, 0], ["Cr", "2a", 0, 0, 0], ["Rh", "2c", 0, 0.5, 0.5], ["Rh", "8j", 0.0711, 0.2176, 0.5], ["B", "4g", 0.3756, 0.8756, 0]], "relaxed_in": "r²SCAN", "starting_structure": "a calculated one from the Materials Cloud three-dimensional crystals database, as copied in the data set Massive Atomic Diversity"}, "ground_state": {"method": "r²SCAN", "program": "dft", "energy_above_hull_meV_per_atom": 0, "magnetic_order": "antiferromagnetic"}, "notes_on_the_results": {"notes": ["In the calculated order, spins are opposed in all of the Cr–Cr pairs at 2.90 Å. The real crystal's pattern can be another.", "It isn't an altermagnet, since a translation takes one spin's atoms to the other's, which makes the two spins' bands the same at every k-point. Of the orders that were searched, the best altermagnet lies 109 meV per Cr higher. That compares the best order of each sort on the structure and k-points of the search's rougher runs, and so leaves out what each gains by relaxing."]}}